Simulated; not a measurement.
{"formula": "BaZnAs2O7", "space_group": "P2_1/c", "property": "spin–orbit splittings at the band edges", "method": {"name": "r²SCAN with spin–orbit coupling", "program": "dft", "known_error": "In our tests on 11 semiconductors with no atom heavier than tellurium, r²SCAN's split-off energies were typically 5% under the measured ones (in Carrier and Wei, arXiv:cond-mat/0403409), while its gaps are usually too narrow, and its spin splittings have had only one test against measurement (Sakano et al., arXiv:1205.3005)."}, "notes": ["The bands, and so the gap, were made self-consistent with spin–orbit coupling, with no atom moved.", "The crystal has an inversion, which with time reversal keeps every level twofold, so no band's spins are split.", "Coordinates of k are in the reciprocal axes of the conventional cell.", "The remaining notes are on the crystal's structure and ground state.", "The gap in r²SCAN is typically 20 to 30% too narrow, by our tests."], "structure": {"cell": {"a": 5.644, "b": 8.556, "c": 14.504, "beta": 112.8}, "sites": [["Ba", "4e", 0.0019, 0.1529, 0.2855], ["Zn", "4e", 0.282, 0.1488, 0.6129], ["As", "4e", 0.3418, 0.6857, 0.0133], ["As", "4e", 0.4066, 0.5333, 0.6574], ["O", "4e", 0.0913, 0.6637, 0.9038], ["O", "4e", 0.1595, 0.5607, 0.6902], ["O", "4e", 0.307, 0.5913, 0.1093], ["O", "4e", 0.3239, 0.1211, 0.7639], ["O", "4e", 0.3276, 0.6133, 0.5375], ["O", "4e", 0.3642, 0.1515, 0.4854], ["O", "4e", 0.4821, 0.1536, 0.1486]], "relaxed_in": "r²SCAN", "starting_structure": "a measured one from the Crystallography Open Database"}, "values": {"r²SCAN_gap_without_the_coupling_eV": 3.81, "r²SCAN_gap_with_the_coupling_eV": 3.81, "valence_top_at": "near k = (0, 0.17, 0)", "conduction_bottom_at": "Γ", "valence_spin_splitting_meV": 0, "valence_spin_splitting_coefficient_α_eV_Å": 0, "conduction_spin_splitting_meV": 0, "conduction_spin_splitting_coefficient_α_eV_Å": 0}, "ground_state": {"method": "r²SCAN", "program": "dft", "energy_above_hull_meV_per_atom": 0, "magnetic_order": "none"}, "notes_on_the_results": {"notes": ["Without the coupling, neither edge is a threefold level that lies clear of the other bands, so no split-off energy is given."]}, "run_times": {"this_property": ["r²SCAN+SOC single point with band energies (44 atoms, 16 k-points, with a search for the band edges over many further k-points): 50 s on 16 vCPUs (AMD EPYC)."]}}